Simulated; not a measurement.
{"reaction": "Rh(acac)(C2H4)2 → Rh(acac)(C2H4) + C2H4", "what": "Loss of C2H4 from (acetylacetonato)bis(ethylene)rhodium as a neutral molecule, in the gas", "ligands": {"acac": "acetylacetonato", "C2H4": "ethylene"}, "about": "Each species is calculated as one uncharged molecule in vacuum, in its lowest form found, whatever its form in a real solid, liquid or vapour. Molecules are chosen to fill series, and some have never been made.", "series": ["Loss of C2H4 from M(acac)(C2H4)2 as a neutral molecule, in the gas", "Loss of C2H4 from Rh(C2H4)2Z as a neutral molecule, in the gas"], "method": {"program": "The DFT code, in Gaussian basis sets, with all electrons and scalar relativity (X2C).", "structures": "Shapes, conformers and spins were searched with the learned potential OrbMol-v2. The lowest few of each spin were then relaxed in PBE0-D3(BJ), which also gave the harmonic vibrations. That used x2c-TZVPPall on C and H, and the energies' basis on other atoms.", "energies": "Single points on those structures, each with a search for lower electronic states, in x2c-TZVPPall (quadruple zeta from K on) with added diffuse functions, and with no counterpoise correction. Open shells are unrestricted, and so is a singlet where that lowers it. Each species has the spin that is lowest in ωB97M-V, which is the main method. ωB97M(2) is a double hybrid. Its second-order term can fail badly for a partly filled d shell, above all in the first row.", "CCSD(T)": "On restricted Hartree–Fock orbitals, in x2c-TZVPPall, plus MP2's change on going to x2c-QZVPPall with added diffuse functions. Hf to Hg instead have cc-pwCVTZ-PP and cc-pwCVQZ-PP, with core potentials. The valence is correlated, with any shells just under it, and the rest is frozen. It isn't extrapolated to a complete basis.", "thermal_terms": "An ideal gas at 1 bar, of rigid rotors with PBE0-D3(BJ)'s unscaled harmonic vibrations. The entropy of modes under about 100 cm⁻¹ is damped by Grimme's formula. Only one conformer counts, so entropies and free energies of floppy molecules are rough. All the methods share these terms, and the spin–orbit shift.", "charges_and_bond_orders": "Intrinsic charges and spin populations come from the DFT code's own form of intrinsic atomic orbitals, and bond orders are Wiberg–Mayer indices in similar orbitals.", "spin_orbit_coupling": "Its shift is that of self-consistent two-component PBE0, in a triple-zeta basis with spin–orbit core potentials on heavy atoms. A light degenerate radical has its first-order lowering instead, and a free F, Cl or Br atom has its hydride's shift plus that lowering (an atom's from the DFT code's built-in PBE atom)."}, "check_against_measurements": "This reaction counts as unchecked, as the check had too few cases like it. On 25 measured binding enthalpies of neutral ligands (mostly CO on transition metals, and amines and ethers on group 13), ωB97M-V is off by a mean of 13 kJ/mol (12%), and misses the marks that were set beforehand.", "check_of_the_search": "Of 139 random reactions that were searched again, with 2.5 times the effort and other random starts, 0 of 263 species and 2 of 32 saddles came out over 4 kJ/mol lower. The largest fall in a barrier was 41 kJ/mol (13%). The reaction enthalpies moved by a mean of 0.1 kJ/mol (0.04%). That leaves out 1 whose repeat hadn't ended.", "products_less_reactants": {"enthalpy_at_298_K_kJ_per_mol": {"ωB97M-V": 163.0, "PBE0-D3(BJ)": 175.7, "r²SCAN-D4": 190.0, "ωB97M(2)": 188.3, "CCSD(T)": 184.6}, "agreement": "The 5 values agree on its sign. They span 27 kJ/mol, or 17% of ωB97M-V's.", "its_parts_kJ_per_mol": {"ωB97M-V electronic energy": 172.1, "spin–orbit shift": -0.8, "PBE0-D3(BJ) zero-point energy": -11.8, "heating to 298 K": 3.5}, "PBE0-D3(BJ)_entropy_at_298_K_J_per_mol_K": 181, "ωB97M-V_Gibbs_energy_at_1_bar_kJ_per_mol": {"298 K": 109, "500 K": 72, "700 K": 36}, "D3(BJ)_dispersion's_part_of_PBE0's_value_kJ_per_mol": 15.6}, "the_broken_bond_in_PBE0-D3(BJ)": {"ligand": "C2H4", "binds": "by 2 of its 2 possible donor atoms", "distances_Å": {"Rh–C": [2.101, 2.102]}, "sum_of_those_bonds'_orders": 1.1, "ligand's_intrinsic_charge_e": -0.1, "ligand's_Bader_charge_e": -0.05, "electronic_energy_to_part_the_unrelaxed_fragments_kJ_per_mol": 229, "their_relaxation_afterwards_kJ_per_mol": {"the rest": -11, "the ligand": -33}}, "ceilings_on_the_rate": {"method": "A rough ceiling, as no path was searched: the equilibrium constant, times the rate at which the two products would rejoin if every collision of hard spheres 5 Å across did so, and at most kT/h. A barrier to rejoining, a change of spin or the need to line up makes the real rate lower, perhaps by powers of ten. It's the forward rate alone, in the high-pressure limit, so a small molecule at a reactor's pressure can be far slower, and a surface far faster. The rates aren't checked against measurements, and an error of 10 kJ/mol changes one 8-fold at 300 °C. The methods share their entropies, whose error can be tenfold too, and isn't in the spread.", "200 °C": {"log10_of_the_rate_per_s": {"ωB97M-V": 1.4, "PBE0-D3(BJ)": 0.0, "r²SCAN-D4": -1.6, "ωB97M(2)": -1.4, "CCSD(T)": -1.0}, "spread_across_methods_in_powers_of_ten": 3.0, "in_ωB97M-V": {"set_by": "the products' parting", "ΔH_kJ_per_mol": 162, "log10_of_the_prefactor_of_exp(−ΔH/RT)_per_s": 19.2}}, "300 °C": {"log10_of_the_rate_per_s": {"ωB97M-V": 4.5, "PBE0-D3(BJ)": 3.3, "r²SCAN-D4": 2.0, "ωB97M(2)": 2.2, "CCSD(T)": 2.5}, "spread_across_methods_in_powers_of_ten": 2.5, "in_ωB97M-V": {"set_by": "the products' parting", "ΔH_kJ_per_mol": 160, "log10_of_the_prefactor_of_exp(−ΔH/RT)_per_s": 19.1}}, "400 °C": {"log10_of_the_rate_per_s": {"ωB97M-V": 6.6, "PBE0-D3(BJ)": 5.6, "r²SCAN-D4": 4.5, "ωB97M(2)": 4.7, "CCSD(T)": 4.9}, "spread_across_methods_in_powers_of_ten": 2.1, "in_ωB97M-V": {"set_by": "the products' parting", "ΔH_kJ_per_mol": 159, "log10_of_the_prefactor_of_exp(−ΔH/RT)_per_s": 18.9}}}, "species": [{"species": "Rh(acac)(C2H4)2", "name": "(acetylacetonato)bis(ethylene)rhodium", "formula": "C9H15O2Rh", "spin": "singlet", "spins_tried": ["singlet", "triplet"], "starts_relaxed": {"by the learned potential": 38, "by DFT, until clearly higher": 4}, "in_PBE0-D3(BJ)": {"bonds_to_the_centre": [{"ligand": "acac", "count": 1, "binds": "by 2 of its 2 possible donor atoms", "distances_Å": {"Rh–O": [2.037, 2.037]}, "sum_of_those_bonds'_orders": 0.69, "ligand's_intrinsic_charge_e": -0.51}, {"ligand": "C2H4", "count": 2, "binds": "by 2 of its 2 possible donor atoms", "distances_Å": {"Rh–C": [2.101, 2.102]}, "sum_of_those_bonds'_orders": 1.1, "ligand's_intrinsic_charge_e": -0.1}], "angles_degrees": {"C2H4–Rh–C2H4": [97], "C2H4–Rh–O": [86, 177], "O–Rh–O": [91]}, "centre's_charge_e": {"intrinsic": 0.7, "Bader": 0.72}, "dipole_moment_D": 1.6, "highest_filled_level_eV": -5.96, "orbital_gap_eV": 4.79, "zero_point_energy_kJ_per_mol": 585.3, "entropy_at_298_K_J_per_mol_K": 488, "strongest_harmonic_infrared_bands_[cm⁻¹,km/mol]": [[1446, 144], [1472, 95], [1501, 61], [1576, 354], [1644, 548]], "atoms_Å": "Rh 0.000 0.000 0.000; C 1.561 2.600 3.061; C 1.488 1.458 2.091; O 0.424 1.411 1.406; C 2.561 0.566 2.016; C 2.656 -0.541 1.169; C 3.891 -1.391 1.221; O 1.786 -0.921 0.331; H 0.701 2.555 3.732; H 1.489 3.540 2.510; H 2.478 2.594 3.646; H 3.397 0.750 2.675; H 4.365 -1.393 0.238; H 4.606 -1.044 1.965; H 3.608 -2.421 1.443; C -1.421 1.360 -0.740; C -2.009 0.566 0.238; H -1.052 2.349 -0.489; H -1.645 1.203 -1.788; H -2.701 -0.224 -0.031; H -2.100 0.932 1.255; C -0.025 -1.017 -1.838; C -0.619 -1.813 -0.864; H -0.628 -0.513 -2.584; H 1.013 -1.174 -2.111; H -0.045 -2.593 -0.375; H -1.694 -1.943 -0.835"}}, {"species": "Rh(acac)(C2H4)", "name": "(acetylacetonato)(ethylene)rhodium", "formula": "C7H11O2Rh", "spin": "singlet", "spins_tried": ["singlet", "triplet"], "starts_relaxed": {"by the learned potential": 94, "by DFT, until clearly higher": 4}, "in_PBE0-D3(BJ)": {"bonds_to_the_centre": [{"ligand": "acac", "count": 1, "binds": "by 2 of its 2 possible donor atoms", "distances_Å": {"Rh–O": [1.946, 2.006]}, "sum_of_those_bonds'_orders": 0.96, "ligand's_intrinsic_charge_e": -0.43}, {"ligand": "C2H4", "count": 1, "binds": "by 2 of its 2 possible donor atoms", "distances_Å": {"Rh–C": [2.084, 2.084]}, "sum_of_those_bonds'_orders": 1.15, "ligand's_intrinsic_charge_e": -0.17}], "angles_degrees": {"C2H4–Rh–O": [91, 175], "O–Rh–O": [94]}, "centre's_charge_e": {"intrinsic": 0.6, "Bader": 0.68}, "dipole_moment_D": 1.8, "highest_filled_level_eV": -5.6, "orbital_gap_eV": 3.94, "zero_point_energy_kJ_per_mol": 439.3, "entropy_at_298_K_J_per_mol_K": 450, "strongest_harmonic_infrared_bands_[cm⁻¹,km/mol]": [[1446, 154], [1472, 56], [1499, 46], [1570, 344], [1623, 313]], "atoms_Å": "Rh 0.000 0.000 0.000; C 2.990 -1.540 2.639; C 1.890 -1.502 1.622; O 1.466 -0.346 1.325; C 1.412 -2.699 1.082; C 0.397 -2.825 0.133; C 0.002 -4.191 -0.344; O -0.269 -1.885 -0.403; H 2.640 -1.077 3.563; H 3.327 -2.553 2.849; H 3.832 -0.945 2.280; H 1.870 -3.613 1.430; H -1.058 -4.353 -0.140; H 0.585 -4.976 0.133; H 0.136 -4.249 -1.426; C -0.940 0.546 -1.778; C -1.887 0.463 -0.754; H -0.842 -0.252 -2.505; H -0.576 1.516 -2.109; H -2.537 -0.401 -0.672; H -2.265 1.367 -0.282"}}, {"species": "C2H4", "name": "ethylene", "formula": "C2H4", "smiles": "C=C", "spin": "singlet"}], "run_times": ["search over shapes, conformers and spins, with the learned potential OrbMol-v2, 3 runs (6 to 27 atoms): 14 to 225 s each on 4 vCPUs (AMD EPYC, Intel Xeon).", "PBE0-D3(BJ) relaxations and vibrations, in the DFT code (27 atoms): 443 s on 16 vCPUs (AMD EPYC).", "single points in four functionals, with PBE0's charges and bond orders, in the DFT code (27 atoms): 450 s on 16 vCPUs (AMD EPYC).", "PBE0-D3(BJ) relaxations and vibrations, in the DFT code (21 atoms): 1,222 s on 8 vCPUs (AMD EPYC).", "single points in four functionals, with PBE0's charges and bond orders, in the DFT code (21 atoms): 1,276 s on 8 vCPUs (AMD EPYC).", "PBE0-D3(BJ) relaxations and vibrations, in the DFT code (6 atoms): 10 s on 4 vCPUs (AMD EPYC).", "single points in four functionals, with PBE0's charges and bond orders, in the DFT code (6 atoms): 17 s on 4 vCPUs (AMD EPYC).", "PBE0 single points without and with spin–orbit coupling, in the DFT code, 2 runs (21 to 27 atoms): 37 to 71 s each on 8 vCPUs (AMD EPYC).", "CCSD(T) in a triple-zeta basis, and MP2 in a quadruple-zeta one, in the DFT code (27 atoms): 69 s on one H200.", "CCSD(T) in a triple-zeta basis, and MP2 in a quadruple-zeta one, in the DFT code (21 atoms): 33 s on one H100.", "PBE0 single points without and with spin–orbit coupling, in the DFT code (6 atoms): 3 s on 4 vCPUs (AMD EPYC).", "CCSD(T) in a triple-zeta basis, and MP2 in a quadruple-zeta one, in the DFT code (6 atoms): 5 s on 4 vCPUs (AMD EPYC).", "PBE0-D3(BJ) single points of the two unrelaxed fragments, in the DFT code (21 atoms): 67 s on 8 vCPUs (AMD EPYC)."]}